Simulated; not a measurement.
{"series": "The residual resistivity of Cu (fcc) with I on sites of Cu", "what_changes": "their number", "about": "These values are gathered from the members' own records, and the series may have further members that aren't given here. A pair of members is compared in the methods that have both. The methods disagree on it if two put it in opposite orders, each by more than any stated margin, and it's otherwise too close to tell if one is within that margin. Signs are counted likewise. A percentage is null where the mean size is within the margin. Agreement between methods doesn't show that they're right.", "quantities": [{"quantity": "the residual resistivity, in µΩ·cm", "methods_and_checks": ["The Kubo–Greenwood formula on plane-wave DFT in VASP, with our own extrapolation from an added scattering rate η to none, in three random supercells of about 200 sites, with their atoms at rest after relaxations by a learned potential and then PBEsol. The cells' scatter leaves a value unsure by several per cent or more, in all the methods alike, so close members' order is unsure. We didn't calculate whether a crystal would hold so much disorder. We compared about 680 of our results with about 3 defects for each 100 sites, in PBEsol, with the dilute limit by another method and program, which they needn't match exactly. In hosts with ample carriers, about 530 defects with no spin gave a median of 0.99 times that limit, with four fifths between 0.78 and 1.22 times, and all between 0.3 and 2.5. Another 70 weak scatterers, whose limit is under 5 µΩ·cm, gave 0.8 to 2.3 times, and 34 that were run with spin 0.2 to 1.9. In semimetals and other hosts with few carriers, 46 gave 0.1 to 3.3 times. That leaves out the cases that we call unresolved and ten whose guests lay in another place, and no larger amount was compared. The functionals share these errors, so their spread is no bound on them. This method narrowly passed its lab check on crystals. r²SCAN (or PBEsol, for three with moments) was off by a factor of 1.32 on average, where our limit for passing is 1.35, against the measured residual resistivities of 21 crystals with 2 to 26% of vacancies or solutes. It gave 0.6 to 1.3 times the measured value, but 3.5 times for one nitride whose perfect crystal is unstable. It put in the right order all ten pairs that differ only in amount, and whose measured values differ by over 20%. None had interstitials or exchanged atoms, and none was of NiAl, TiN, Ru, Mo, Rh or Ir."], "members": [{"member": "2.9 for each 100 of all its sites", "r²SCAN": 22.0, "PBEsol": 21.6, "LDA": 21.5}, {"member": "5.8 for each 100 of all its sites", "note": "In the relaxation up to 38% of a cell's atoms on sites moved by over 0.6 Å, so the lattice has partly rebuilt itself, and the name says only how it began. A cell changed its shape by 7%, which a film's surroundings might not allow. A relaxation stopped early, with forces of up to 0.28 eV/Å and pressures of up to 1.2 GPa.", "r²SCAN": 50.7, "PBEsol": 48.4, "LDA": 48.0}], "agreement": {"margin": 2.0, "all methods": {"on_each_member's_sign": {"agree": 2, "disagree": 0}, "on_each_pair's_order": {"agree": 1, "disagree": 0}}, "PBEsol against r²SCAN": {"on_each_member's_sign": {"agree": 2, "disagree": 0}, "on_each_pair's_order": {"agree": 1, "disagree": 0}, "mean_difference": -1.35, "mean_absolute_difference_as_percent_of_the_mean_size": 3.7, "mean_absolute_difference_in_changes_between_members_as_percent_of_their_mean_size": 6.6}, "LDA against r²SCAN": {"on_each_member's_sign": {"agree": 2, "disagree": 0}, "on_each_pair's_order": {"agree": 1, "disagree": 0}, "mean_difference": -1.6, "mean_absolute_difference_as_percent_of_the_mean_size": 4.4, "mean_absolute_difference_in_changes_between_members_as_percent_of_their_mean_size": 7.7}}}]}